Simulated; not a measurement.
{"formula": "LiMnO2", "space_group": "Pmmn", "property": "band gap and magnetic moments under pressure", "method": {"name": "r²SCAN+U (U = 1.7 eV on Mn), from cells of slightly less and more volume with the shape and atoms relaxed, at 0 K", "program": "dft", "known_error": "In our tests of r²SCAN on nine mostly stiff crystals without moments, the gap's dE/d ln V was on average 1.0 eV from the measured one and its dE/dP 7 meV per GPa, though a soft crystal's error per GPa can be many times that, and those tests say nothing of a magnet's slopes."}, "notes": ["The remaining notes are on the crystal's structure and ground state.", "A real form can lie above another if it is made at high pressure or temperature. DFT can also misrank two forms, as r²SCAN puts rutile above anatase, and hcp Co above bcc.", "In our tests on oxides, the gap in r²SCAN with a U missed measured ones by 0.5 eV on average, and was about as often too wide as too narrow.", "r²SCAN+U can choose the wrong magnetic order, or give one to a crystal that really has none."], "structure": {"origin_choice": 2, "cell": {"a": 2.81, "b": 4.575, "c": 5.731}, "sites": [["Li", "2a", 0.25, 0.25, 0.1169], ["Mn", "2a", 0.25, 0.25, 0.6354], ["O", "2b", 0.25, 0.75, 0.1402], ["O", "2b", 0.25, 0.75, 0.6]], "relaxed_in": "r²SCAN+U (U = 1.7 eV on Mn)", "starting_structure": "a measured one from the Crystallography Open Database"}, "values": {"gap_slope_with_pressure_meV_per_GPa": -22.3, "gap_slope_with_log_volume_eV": 2.41, "least_direct_gap_slope_with_log_volume_eV": 2.23, "log_moment_slope_with_log_volume": 0.18, "hydrostatic_bulk_modulus_GPa": 108}, "ground_state": {"method": "r²SCAN+U", "program": "dft", "energy_above_hull_meV_per_atom": 10, "band_gap_eV": 1.86, "magnetic_order": "antiferromagnetic"}, "notes_on_the_results": {"notes": ["With 2% less and more volume (steps of 0.02 in ln V), and the shape and atoms relaxed, in the same magnetic order, the pressure changes by +2.29 and −2.04 GPa, which is a bulk modulus of 108 GPa. Each 1% of volume changes a by 0.13%, b by 0.59% and c by 0.28%.", "The r²SCAN+U gap changes by −50 meV when squeezed and by +46 meV when stretched, so dE/d ln V is 2.41 eV and dE/dP is −22.3 meV per GPa.", "The least direct gap changes by −47 meV when squeezed and by +43 meV when stretched, so its dE/d ln V is 2.23 eV and its dE/dP is −20.6 meV per GPa.", "The integral of the spin density's size, which is 1.01 μB per atom, changes by −0.37% when squeezed and by +0.36% when stretched, so d ln m/d ln V is 0.18.", "The remaining notes are on the crystal's structure and ground state.", "The crystal lies 10 meV per atom above another structure of this formula, one built by analogy with a form of LiDyO₂, in space group P2_1/c."]}, "run_times": {"this_property": ["r²SCAN+U relaxation in a fixed cell, 7 runs (16 atoms, 256 k-points, spin-polarised): from 13 s (1 step) to 23 s (5 steps) on 16 vCPUs (AMD EPYC), summing to 2.1 min.", "r²SCAN+U single point with band energies, 3 runs (16 atoms, 256 k-points, spin-polarised): from 12 s (bands at 47 k-points) to 15 s (bands at 72 k-points) on 16 vCPUs (AMD EPYC), summing to 40 s.", "Together these used 44 vCPU-minutes."]}}